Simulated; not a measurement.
{"formula": "La2NiGe3", "space_group": "Pmm2", "property": "electric field gradients and quadrupole couplings", "method": {"name": "r²SCAN", "program": "our DFT code", "known_error": "In our tests on 74 crystals, 83 quadrupole couplings of various elements lay typically 10% from the measured ones, and within 25% four times in five, though small ones can be far off."}, "notes": ["The gradients are for atoms at rest. Vzz is the tensor's principal value of largest size. A coupling is the size of eQVzz/h, for the isotope's tabulated quadrupole moment Q (Stone, IAEA, INDC(NDS)-0833, 2021). A site's number counts its element's sites in the structure's order.", "The gradient at Ni is less sure than the known error says. In our repeats of gradients over 0.3 × 10²¹ V/m² that passed our other checks, our DFT code's and VASP's sizes differed by over a quarter at 17 of 48 sites of Ni and 12 of 44 of Ir, against 4% of all others."], "caution": "Some of these results are doubtful; see the notes after them.", "values": {"sites": {"La1": {"Vzz_1e21_V_per_m2": 0.3, "asymmetry": 0.57, "Vzz_axis": "along c", "isotope": "139La", "quadrupole_coupling_size_MHz": 1.5, "highest_NQR_line_MHz": 0.31}, "La2": {"Vzz_1e21_V_per_m2": 2.22, "asymmetry": 0.84, "Vzz_axis": "along a", "isotope": "139La", "quadrupole_coupling_size_MHz": 11.0, "highest_NQR_line_MHz": 2.19}, "Ni": {"Vzz_1e21_V_per_m2": 4.46, "asymmetry": 0.94, "isotope": "61Ni", "quadrupole_coupling_size_MHz": 17.5, "highest_NQR_line_MHz": 9.94}, "Ge1": {"Vzz_1e21_V_per_m2": 10.2, "asymmetry": 0.54, "isotope": "73Ge", "quadrupole_coupling_size_MHz": 48.1, "highest_NQR_line_MHz": 7.82}, "Ge2": {"Vzz_1e21_V_per_m2": 13.2, "asymmetry": 0.66, "isotope": "73Ge", "quadrupole_coupling_size_MHz": 62.6, "highest_NQR_line_MHz": 10.1}, "Ge3": {"Vzz_1e21_V_per_m2": -9.55, "asymmetry": 0.63, "isotope": "73Ge", "quadrupole_coupling_size_MHz": 45.2, "highest_NQR_line_MHz": 7.29}}}, "structure": {"cell": {"a": 4.244, "b": 4.365, "c": 7.222}, "sites": [["La", "1a", 0, 0, 0], ["La", "1c", 0.5, 0, 0.4976], ["Ni", "1b", 0, 0.5, 0.3171], ["Ge", "1b", 0, 0.5, 0.6388], ["Ge", "1d", 0.5, 0.5, 0.1842], ["Ge", "1d", 0.5, 0.5, 0.8339]], "relaxed_in": "r²SCAN", "starting_structure": "a calculated one from the Alexandria database"}, "ground_state": {"method": "r²SCAN", "program": "our DFT code", "energy_above_hull_meV_per_atom": 37, "magnetic_order": "none"}, "notes_on_the_results": {"notes": ["At Ni, Ge1, Ge2 and Ge3, a coarser mesh of k-points may change the gradient by up to a quarter, or by 0.04 × 10²¹ V/m² where it is small.", "Where the asymmetry is near 1, Vzz's sign and axis say little.", "The remaining notes are on the crystal's structure and ground state.", "The crystal lies 37 meV per atom above another structure of this formula, one built by analogy with a form of Ce₂NiGe₃, in space group P6/mmm."]}, "run_times": {"this_property": ["Our DFT code, r²SCAN single point with electric field gradients, 2 runs (6 atoms): 26 s (1,452 k-points) and 33 s (2,912 k-points) on 16 vCPUs (Intel Xeon)."]}}